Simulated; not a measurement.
{"material": "amorphous Ta₅₄Hf₃₈Al₈ oxide", "family": "amorphous high-κ oxides", "design": {"base": "Ta", "second": "Al", "second_percent": 8, "third": "Hf", "third_percent": 38, "fourth": null, "fourth_percent": 0, "nitrogen": 0}, "nominal_atomic_percent": {"Al": 2.48, "Hf": 11.76, "O": 69.04, "Ta": 16.72}, "method": "One cell of this glass, which learned potentials quenched from the melt and DFT then relaxed. One cell's values scatter about the glass's. Springs kept the hot anions from pairing. So fast a quench leaves more disorder than a real glass has, and the composition may really crystallise or unmix. VASP then calculated the cells in r²SCAN+rVV10 at one k-point, without spin. A cell counts as relaxed if no force is over 0.15 eV/Å. A learned potential proposes how the ions follow a strain or a field, and directions in which it slides are pinned. That can leave one cell's modulus a fifth too high. The moduli are Voigt's averages, an upper bound. Neighbours are counted within 1.32 times the cation's usual distance to its three nearest anions, and their means are over the cations. The mean bond length averages each kind of bond's median. The formation energy is from the elements' crystals and molecules, whose runs had their own cutoff and k-meshes, with no correction. The electrons' responses are plain r²SCAN's. The spectrum is of independent electrons on a finer mesh, with the empty bands raised by HSE06's shift. Tauc's line is fitted where α is 30,000 to 200,000 per cm, and no gap is given where it ends well below the cells' lowest transitions. The index is at 633 nm, from ε∞ in a finite field, with that spectrum's dispersion.", "check_against_measurements": {"summary": "Against measurements on dense films and bulk glasses of oxides and oxynitrides, this method's mean error, and its root-mean-square error in a change, were: density 1% low and 5% (45 cases); Young's modulus 18% low and 21% (29 cases); index 1% high and 3% (34 cases); dielectric constant κ 3% low and 37% (76 cases); Tauc gap 13% low and 23% (31 cases, and 1 with no value). Over amorphous materials of all sorts, they were 1% high and 2% for 50 bond lengths, and 1% high and 13% for 53 coordination numbers. No formation energy or thermal conductivity was compared.", "properties": {"density": {"bar": "met", "least_change_taken_as_resolved": "12%"}, "Young's modulus": {"bar": "missed, with an error in a change of 21% (23% among films), against a bar of 11% and 64% for predicting no change", "least_change_taken_as_resolved": "26%"}, "refractive index": {"bar": "missed, with an error in a change of 4.1% among films, against a bar of 3.5% and 19% for predicting no change", "least_change_taken_as_resolved": "7%"}, "dielectric constant κ": {"bar": "missed, with an error in a change of 37% (45% among films), against a bar of 15% and 90% for predicting no change", "least_change_taken_as_resolved": "57%"}, "Tauc gap": {"bar": "missed, with an error in a change of 23%, against a bar of 9% and 39% for predicting no change", "least_change_taken_as_resolved": "26%"}, "mean bond length": {"bar": "missed, with an error in a change of 2.7% among films, against a bar of 2% and 22% for predicting no change", "least_change_taken_as_resolved": "4%"}, "mean coordination number": {"bar": "missed, with an error in a change of 13% (15% among films), against a bar of 10% and 69% for predicting no change", "least_change_taken_as_resolved": "17%"}}}, "atoms_in_the_cell": {"Al": 2, "Hf": 12, "O": 67, "Ta": 16}, "density_g_per_cm3": 7.788, "mean_coordination": 5.633, "mean_bond_length_angstrom": 1.994, "formation_energy_ev_per_atom": -3.27, "static_dielectric_constant": 16.446, "refractive_index": 2.036, "tauc_gap_ev": 4.84, "electronic_dielectric_constant": 4.003, "hse06_gap_between_levels_at_gamma_ev": 5.028, "failures": ["It gave no elastic constants. They came out unstable, which this method's noise can cause."], "structure_from_the_learned_potential": {"cubic_cell_side_angstrom": 11.088, "positions_angstrom": {"Al": [[10.298, 10.705, 3.882], [8.283, 3.833, 4.423]], "Hf": [[5.559, 6.132, 9.027], [2.742, 6.082, 6.841], [3.682, 2.998, 8.006], [3.155, 2.758, 1.64], [8.654, 8.052, 6.901], [10.846, 2.394, 5.825], [0.84, 0.387, 0.535], [0.433, 5.039, 1.77], [0.346, 7.364, 5.149], [1.972, 6.29, 10.261], [0.337, 3.148, 9.665], [9.439, 11.06, 9.212]], "O": [[1.649, 2.567, 5.487], [6.564, 7.586, 7.306], [4.99, 6.895, 2.226], [1.528, 2.352, 0.31], [7.024, 0.801, 5.137], [0.213, 9.226, 4.048], [7.917, 10.553, 10.495], [8.732, 9.043, 8.699], [2.632, 0.681, 1.92], [1.429, 9.594, 1.294], [4.449, 10.116, 0.099], [0.659, 4.824, 10.761], [7.901, 3.365, 6.218], [7.205, 2.977, 3.353], [7.968, 6.15, 1.711], [4.317, 4.538, 8.935], [1.496, 3.714, 2.845], [4.231, 7.352, 5.478], [2.924, 4.76, 0.857], [1.232, 8.045, 9.503], [0.008, 10.549, 8.168], [4.914, 1.477, 1.302], [5.795, 10.781, 2.955], [5.27, 2.097, 7.041], [3.715, 2.7, 3.622], [10.507, 1.451, 10.174], [4.125, 1.405, 9.289], [9.399, 7.541, 5.016], [1.87, 7.519, 3.596], [1.733, 5.592, 8.42], [1.132, 6.869, 1.052], [5.121, 3.848, 1.652], [3.772, 9.144, 2.891], [10.708, 8.262, 6.967], [3.475, 5.457, 3.702], [10.263, 3.118, 7.653], [9.742, 4.402, 1.263], [7.413, 3.355, 0.369], [10.392, 0.617, 5.27], [4.094, 7.193, 7.986], [1.875, 7.932, 6.469], [10.646, 6.401, 3.126], [5.316, 9.669, 5.5], [8.107, 1.057, 8.04], [8.561, 6.801, 10.333], [2.981, 9.767, 7.847], [7.608, 8.903, 1.107], [1.322, 5.552, 5.428], [3.545, 4.26, 6.272], [8.593, 10.362, 3.389], [7.967, 5.518, 4.261], [6.99, 4.807, 8.385], [9.789, 8.519, 2.014], [6.063, 7.974, 9.866], [5.369, 10.042, 8.337], [10.253, 10.228, 11.024], [9.387, 4.306, 9.687], [6.246, 5.507, 10.914], [10.565, 0.212, 2.191], [7.965, 9.621, 5.958], [1.794, 2.712, 8.461], [3.95, 6.599, 10.559], [7.096, 8.169, 3.746], [9.218, 6.009, 7.218], [2.031, 10.836, 10.081], [7.851, 0.945, 1.48], [9.959, 3.467, 4.504]], "Ta": [[3.791, 10.718, 9.452], [1.125, 9.063, 7.979], [8.74, 4.423, 7.888], [6.921, 9.997, 4.391], [4.702, 5.566, 0.967], [5.033, 8.698, 7.081], [4.219, 10.672, 1.884], [8.848, 10.399, 1.308], [8.534, 7.0, 3.318], [0.568, 8.328, 2.233], [3.77, 7.347, 3.688], [7.706, 8.518, 10.328], [6.629, 2.349, 1.716], [7.01, 1.715, 6.684], [8.32, 5.07, 0.189], [2.627, 3.879, 4.512]]}}, "structure_relaxed_by_dft": {"cubic_cell_side_angstrom": 10.953, "positions_angstrom": {"Al": [[10.241, 10.567, 3.859], [8.205, 3.788, 4.424]], "Hf": [[5.444, 6.095, 9.046], [2.773, 5.989, 6.814], [3.555, 2.937, 7.824], [3.12, 2.729, 1.521], [8.542, 7.944, 6.847], [10.89, 2.305, 5.877], [0.851, 0.352, 0.458], [0.383, 4.943, 1.744], [0.384, 7.286, 5.091], [1.934, 6.137, 10.108], [0.289, 3.1, 9.482], [9.274, 10.938, 9.08]], "O": [[1.796, 2.513, 5.339], [6.463, 7.45, 7.327], [5.006, 7.115, 2.14], [1.571, 2.286, 0.128], [6.997, 0.845, 5.007], [0.318, 9.112, 4.005], [7.798, 10.452, 10.439], [8.602, 8.958, 8.624], [2.53, 0.722, 1.902], [1.584, 9.464, 1.225], [4.35, 9.945, 0.104], [0.574, 4.733, 10.627], [7.637, 3.366, 6.167], [7.116, 3.018, 3.306], [7.899, 6.074, 1.696], [4.103, 4.577, 8.707], [1.505, 3.644, 2.779], [4.266, 7.127, 5.458], [2.814, 4.689, 0.769], [1.219, 7.922, 9.395], [10.917, 10.462, 8.005], [4.818, 1.414, 1.188], [5.728, 10.73, 2.896], [5.036, 1.935, 6.86], [3.783, 2.669, 3.501], [10.341, 1.427, 10.076], [4.022, 1.479, 9.243], [9.31, 7.576, 4.956], [1.922, 7.385, 3.508], [1.587, 5.428, 8.268], [1.091, 6.758, 1.003], [5.036, 3.77, 1.57], [3.684, 9.166, 3.068], [10.605, 8.106, 6.955], [3.621, 5.406, 3.26], [10.048, 3.014, 7.597], [9.56, 4.264, 1.293], [7.258, 3.226, 0.292], [10.381, 0.567, 5.268], [3.988, 7.18, 7.993], [1.903, 7.848, 6.399], [10.543, 6.317, 3.13], [5.169, 9.559, 5.404], [7.922, 1.095, 7.986], [8.399, 6.673, 10.162], [3.053, 9.652, 7.703], [7.524, 8.767, 1.18], [1.469, 5.484, 5.265], [3.631, 4.253, 6.104], [8.541, 10.203, 3.402], [7.947, 5.482, 4.242], [6.849, 4.692, 8.472], [9.726, 8.403, 1.997], [5.909, 7.969, 9.834], [5.393, 10.032, 8.228], [10.152, 10.046, 10.862], [9.265, 4.209, 9.589], [6.102, 5.475, 10.919], [10.517, 0.176, 2.163], [7.768, 9.534, 5.981], [1.64, 2.576, 8.102], [3.879, 6.543, 10.532], [6.95, 8.064, 3.76], [9.027, 5.902, 7.09], [1.963, 10.614, 9.798], [7.835, 0.966, 1.544], [9.87, 3.37, 4.636]], "Ta": [[3.804, 10.62, 9.328], [1.148, 9.0, 7.918], [8.545, 4.327, 7.8], [6.811, 9.891, 4.351], [4.546, 5.563, 1.153], [4.96, 8.63, 7.031], [4.102, 10.562, 1.871], [8.774, 10.275, 1.315], [8.457, 6.965, 3.266], [0.65, 8.233, 2.177], [3.826, 7.33, 3.659], [7.595, 8.408, 10.254], [6.511, 2.291, 1.716], [6.825, 1.67, 6.595], [8.148, 4.943, 0.176], [2.707, 3.862, 4.385]]}}, "run_times": ["melt and quench on the learned potential PET-MAD-S 1.6 (with VASP's single points, to correct its pressure), 6 runs (97 to 103 atoms): 3,102 to 7,349 s each on 4 vCPUs (AMD EPYC, Intel Xeon).", "r²SCAN+rVV10 relaxation in VASP, 6 runs (97 to 103 atoms): 661 to 1,888 s each on 16 vCPUs (AMD EPYC, Intel Xeon).", "r²SCAN response to a field in VASP, 4 runs (97 to 103 atoms): 1,210 to 3,413 s each on 16 vCPUs (AMD EPYC, Intel Xeon).", "r²SCAN+rVV10 force constants in VASP, 4 runs (97 to 103 atoms): 514 to 1,191 s each on 16 vCPUs (AMD EPYC, Intel Xeon).", "r²SCAN+rVV10 elastic constants in VASP, 5 runs (97 to 103 atoms): 893 to 1,641 s each on 16 vCPUs (AMD EPYC, Intel Xeon).", "HSE06 levels in VASP, 4 runs (97 to 103 atoms): 217 to 284 s each on 16 vCPUs (AMD EPYC, Intel Xeon).", "r²SCAN optical spectrum in VASP, 4 runs (97 to 103 atoms): 466 to 1,206 s each on 16 vCPUs (AMD EPYC, Intel Xeon).", "r²SCAN+rVV10 elastic constants in VASP, with no result: 1,254 s on 16 vCPUs (AMD EPYC)."]}